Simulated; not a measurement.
{"material": "TaRu on AlGaN₂(000-1)", "family": "contacts to nitride semiconductors", "design": {"semiconductor": "AlGaN2", "face": "(000-1)", "contact": "TaRu"}, "name": "TaRu on AlGaN₂(000-1)", "semiconductor": "AlGaN2", "semiconductor_face": "(000-1)", "contact": "TaRu", "contact_structure": "relaxed from COD 1523017", "contact_space_group": "P4/mmm", "spin": "none, so any magnetic order is left out", "terminating_element": null, "segregated_element": null, "method": "Periodic cells of alternating semiconductor and contact, each with two interfaces and its own orientation of the contact, which takes the strain. The learned potential PET-MAD chose each cell's endings and arrangement. Our DFT code then relaxed all but the semiconductor's middle in r²SCAN (PAW, 480 eV). A barrier joins r²SCAN's Fermi level to the bulk's HSE06 band edges through the electrostatic potential in that middle, with spin–orbit coupling in the valence edge. It is the named face's, and the interface energy is the mean of that face's and the opposite one's. The interface energy is against the bulk semiconductor and the strained contact, whose strain energy is the learned potential's, at the chemical potentials given, which are in the middle of any range that is left free, and against the pure element for any added atoms. That with no reservoir has each cell at the potentials that favour it least, of those that the two crystals allow with the difference between the two mixed elements held as given. A relaxation has settled once its forces are under 0.12 eV/Å and the next step promises under 0.03 eV, or once they are under 0.35 eV/Å and two steps have gained under 0.03 eV.", "check_against_measurements": {"summary": "This method failed its comparison with measurements on such contacts. Against published electron barriers of 13 contacts on GaN and AlN, it was 1.16 eV off (root mean square), though studies of n-type and p-type layers differ by more than that among themselves. Within one study, the difference between two contacts was 1.00 eV off, which is worse than the 0.42 eV of predicting none. AlGaN₂, BN, most compounds and interface energies are unchecked. That comparison came before the search was made to favour stoichiometric faces, and a rerun of most of its cases was still worse than predicting none. The calculated gaps of GaN and AlN are 3.15 and 5.61 eV, against a measured 3.43 (Liu et al., MRS Proceedings) and 6.02 (Physical Review B 82, 075208, 2010). So these values are this method's, and aren't known to be a real contact's.", "properties": {}}, "notes": ["across this face the ordered alloy is a stack of pure planes, and each face is tried with only three of its four endings, so which parent compound's layer the contact meets, and a surplus of up to a plane, needn't be a preference", "on this polar face the barrier is rough, as the potential's slope in the semiconductor's middle is followed in a straight line to the face", "every interface is clean and at 0 K; the search lets the outer 3 to 4 Å of each crystal mix, which for a reactive metal can take up most or all of the contact, as that may be only 11 Å thick", "the search is short and can miss the lowest arrangement, and the barriers have no image lowering or band bending", "the k-mesh is shifted to leave out the zone's centre, so states at a band's very edge aren't sampled; a negative barrier means that the Fermi level lies in the band, and its size is rough", "VASP supplied the band edges' small steps from the k-mesh to the true extrema, and the spin–orbit shift", "the two mixed elements' chemical potentials differ as the energies of formation of AlN and GaN do, or as nearly as the contact allows", "in choosing the cells, any more or less N than a stoichiometric face has was priced at whichever end of the semiconductor's range of chemical potentials favours it least", "AlGaN₂ is an ordered crystal, which stands for the alloy with equal parts", "the search could add or remove outer atoms, so the element that meets the contact needn't be the one that usually ends this face"], "caution": "Some of these results are doubtful; see the notes after them.", "electron_barrier_eV": 1.49, "hole_barrier_eV": 2.7, "hse06_band_gap_eV": 4.18, "interface_energy_J_per_m2": 0.79, "interface_energy_with_no_reservoir_J_per_m2": 1.31, "values_are": "means over the cells", "cells_without_a_result": 0, "barrier_standard_error_eV": 0.29, "barrier_standard_error_is": "from these cells' scatter", "chemical_potentials_against_the_elements_eV": {"Al": -2.6, "Ga": -0.65, "N": -0.65, "Ta": -0.35, "Ru": -0.35}, "cells": [{"contact_face": "(110)", "contact_strains_percent": [3.5, -0.7], "area_angstrom2": 60.0, "formula": "Al27Ga28N61Ru28Ta29", "electron_barrier_eV": 1.2, "hole_barrier_eV": 2.98, "interface_energy_J_per_m2": 0.68, "rough_electron_barrier_at_the_opposite_face_eV": 1.85, "k_mesh": [6, 2, 1], "largest_force_eV_per_angstrom": 0.1, "relaxation_settled": true, "thickest_mixed_layer_angstrom": 0.3, "contact_atoms": 57, "contact_atoms_over_3.6_angstrom_from_the_semiconductors": 35, "structure_from_the_learned_potential": {"lattice_angstrom": [[4.718, 2.724, 0.0], [-7.864, 8.172, 0.0], [0.708, -2.381, 36.559]], "species": ["Ru", "Ta", "Ru", "Ru", "Ru", "Ta", "Ta", "Ta", "Ru", "Ru", "Ru", "Ru", "N", "Ta", "Ta", "Ta", "Ta", "N", "N", "N", "N", "Ga", "Ga", "Ga", "N", "N", "Ga", "N", "Ga", "N", "Ga", "Ga", "N", "N", "N", "Al", "Al", "Al", "Al", "Al", "Al", "Al", "N", "N", "N", "N", "N", "N", "N", "Ga", "Ga", "Ga", "Ga", "Ga", "Ga", "Ga", "N", "N", "N", "N", "N", "N", "N", "Al", "Al", "Al", "Al", "Al", "Al", "Al", "N", "N", "N", "N", "N", "N", "N", "Ga", "Ga", "Ga", "Ga", "Ga", "Ga", "Ga", "N", "N", "N", "N", "N", "N", "N", "Al", "Al", "Al", "Al", "Al", "Al", "Al", "N", "N", "N", "N", "N", "N", "N", "Ga", "Ga", "Ga", "Ga", "Ga", "Ga", "Ga", "N", "N", "N", "N", "N", "N", "N", "Al", "Al", "Al", "Al", "Al", "Al", "Ta", "N", "N", "N", "N", "N", "N", "N", "Ta", "Ta", "Ta", "Ta", "Ru", "Ru", "Ru", "Ru", "Ru", "Ru", "Ru", "Ta", "Ta", "Ta", "Ta", "Ru", "Ru", "Ru", "Ru", "Ru", "Ta", "Ta", "Ta", "Ta", "Ru", "Ru", "Ru", "Ru", "Ta", "Ta", "Ta", "Ta", "Ru", "Ru", "Ru", "Ru", "Ta", "Ta", "Ta", "Ta"], "cartesian_positions_angstrom": [[-0.628, 8.933, -13.169], [2.756, 4.861, -13.198], [0.38, 3.496, -13.235], [3.292, 2.206, -13.151], [-2.477, 4.968, -13.144], [-3.146, 7.908, -13.046], [1.16, 0.439, -12.986], [-0.175, 6.336, -13.054], [-0.67, 1.522, -11.22], [-4.646, 8.086, -11.082], [-1.611, 7.073, -10.985], [1.297, 5.478, -11.194], [1.289, 0.778, -10.686], [-3.827, 5.541, -10.806], [-1.069, 4.168, -10.829], [1.862, 2.704, -10.872], [-2.694, 9.798, -10.537], [-0.769, 9.049, -9.926], [0.614, 3.936, -9.799], [-2.799, 4.101, -9.778], [3.507, 2.848, -9.753], [3.222, 3.58, -7.964], [-3.126, 3.671, -7.916], [0.072, 3.69, -7.904], [-1.52, 2.7, -7.364], [-4.718, 8.143, -7.276], [-4.834, 6.332, -7.938], [-1.619, 8.115, -7.262], [-1.625, 6.387, -8.196], [4.727, 2.676, -7.192], [-3.157, 9.028, -8.008], [1.564, 0.904, -7.546], [-0.027, 5.508, -7.339], [1.614, 2.746, -7.247], [-3.176, 5.507, -7.331], [-4.692, 8.142, -5.342], [-3.144, 5.465, -5.414], [-1.581, 8.143, -5.381], [-1.56, 2.728, -5.411], [-0.018, 5.48, -5.415], [-0.011, -0.027, -5.309], [1.581, 2.76, -5.331], [-6.28, 9.084, -4.84], [-4.727, 6.339, -4.82], [-3.146, 9.061, -4.795], [-3.14, 3.634, -4.862], [-1.582, 6.346, -4.808], [3.154, 3.647, -4.805], [-0.003, 3.65, -4.839], [-6.291, 9.08, -2.846], [-4.718, 6.356, -2.846], [-3.145, 9.08, -2.846], [-3.145, 3.632, -2.846], [-1.573, 6.356, -2.846], [3.145, 3.632, -2.846], [0.0, 3.632, -2.846], [-4.718, 8.172, -2.178], [-3.145, 5.448, -2.178], [-1.573, 8.172, -2.178], [-1.573, 2.724, -2.178], [0.0, 5.448, -2.178], [0.0, 0.0, -2.178], [1.573, 2.724, -2.178], [-4.718, 8.172, -0.286], [-3.145, 5.448, -0.286], [-1.573, 8.172, -0.286], [-1.573, 2.724, -0.286], [0.0, 5.448, -0.286], [0.0, 0.0, -0.286], [1.573, 2.724, -0.286], [-6.291, 9.08, 0.286], [-4.718, 6.356, 0.286], [-3.145, 9.08, 0.286], [-3.145, 3.632, 0.286], [-1.573, 6.356, 0.286], [3.145, 3.632, 0.286], [0.0, 3.632, 0.286], [-6.291, 9.08, 2.252], [-4.718, 6.356, 2.252], [-3.145, 9.08, 2.252], [-3.145, 3.632, 2.252], [-1.573, 6.356, 2.252], [3.145, 3.632, 2.252], [0.0, 3.632, 2.252], [-4.718, 8.172, 2.919], [-3.145, 5.448, 2.919], [-1.573, 8.172, 2.919], [-1.573, 2.724, 2.919], [0.0, 5.448, 2.919], [0.0, 0.0, 2.919], [1.573, 2.724, 2.919], [-4.719, 8.177, 4.798], [-3.139, 5.441, 4.795], [-1.568, 8.165, 4.79], [-1.574, 2.725, 4.809], [-0.001, 5.444, 4.798], [0.003, 0.011, 4.798], [1.57, 2.729, 4.803], [-6.295, 9.091, 5.419], [-4.715, 6.355, 5.359], [-3.139, 9.093, 5.372], [-3.153, 3.622, 5.402], [-1.57, 6.35, 5.396], [3.146, 3.627, 5.421], [0.001, 3.629, 5.413], [-4.704, 6.341, 7.281], [-3.115, 9.085, 7.292], [-3.182, 3.619, 7.348], [-1.575, 6.336, 7.344], [-0.007, 3.64, 7.36], [3.126, 3.642, 7.362], [1.596, 0.947, 7.365], [-4.68, 8.169, 7.94], [-1.564, 8.18, 7.977], [-3.158, 5.437, 8.004], [-1.587, 2.727, 8.028], [-0.023, 5.429, 8.091], [0.007, -0.002, 8.109], [1.565, 2.754, 8.114], [-4.585, 8.087, 9.774], [-1.51, 8.192, 9.838], [-1.659, 2.804, 9.876], [-3.203, 5.461, 9.883], [-0.083, 5.434, 10.006], [1.562, 2.791, 10.028], [-7.794, 8.193, 10.171], [-6.046, 9.096, 10.384], [-1.666, 6.411, 10.418], [-4.722, 6.369, 10.44], [-3.213, 3.651, 10.462], [-3.104, 8.985, 10.529], [-0.107, 3.578, 10.627], [3.109, 3.777, 10.631], [-1.864, 6.884, 12.428], [-5.537, 8.668, 12.466], [-0.432, 1.998, 12.448], [-3.31, 3.679, 12.519], [-4.621, 5.918, 12.665], [-2.865, 9.879, 12.685], [-0.595, 4.608, 12.753], [2.121, 3.17, 12.789], [-3.955, 7.976, 14.731], [1.104, 1.115, 14.708], [-1.707, 2.607, 14.75], [-6.124, 6.274, 14.71], [3.55, 2.463, 14.681], [-2.555, 5.484, 14.742], [0.666, 3.987, 14.767], [-0.04, 6.582, 14.824], [2.109, 3.189, 16.945], [-2.896, 9.96, 16.932], [-0.72, 4.558, 16.951], [-4.598, 5.99, 16.937], [-0.334, 1.873, 16.918], [-5.246, 8.537, 16.899], [1.494, 6.313, 16.925], [-2.091, 7.091, 16.909], [1.129, 1.145, 19.086], [-3.914, 7.991, 19.082], [-1.741, 2.582, 19.074], [-0.038, 6.559, 19.101], [3.55, 2.478, 19.111], [-6.118, 6.249, 19.096], [0.621, 3.991, 19.084], [-2.545, 5.479, 19.092], [-2.859, 9.908, 21.235], [-4.556, 5.988, 21.267], [2.061, 3.264, 21.212], [-0.746, 4.54, 21.241], [-5.247, 8.507, 21.273], [-2.041, 7.125, 21.265], [-0.303, 1.865, 21.24], [1.475, 6.272, 21.248]]}, "structure_relaxed_in_r2scan": {"lattice_angstrom": [[4.718, 2.724, 0.0], [-7.864, 8.172, 0.0], [0.776, -2.481, 36.418]], "species": ["Ru", "Ta", "Ru", "Ru", "Ru", "Ta", "Ta", "Ta", "Ru", "Ru", "Ru", "Ru", "N", "Ta", "Ta", "Ta", "Ta", "N", "N", "N", "N", "Ga", "Ga", "Ga", "N", "N", "Ga", "N", "Ga", "N", "Ga", "Ga", "N", "N", "N", "Al", "Al", "Al", "Al", "Al", "Al", "Al", "N", "N", "N", "N", "N", "N", "N", "Ga", "Ga", "Ga", "Ga", "Ga", "Ga", "Ga", "N", "N", "N", "N", "N", "N", "N", "Al", "Al", "Al", "Al", "Al", "Al", "Al", "N", "N", "N", "N", "N", "N", "N", "Ga", "Ga", "Ga", "Ga", "Ga", "Ga", "Ga", "N", "N", "N", "N", "N", "N", "N", "Al", "Al", "Al", "Al", "Al", "Al", "Al", "N", "N", "N", "N", "N", "N", "N", "Ga", "Ga", "Ga", "Ga", "Ga", "Ga", "Ga", "N", "N", "N", "N", "N", "N", "N", "Al", "Al", "Al", "Al", "Al", "Al", "Ta", "N", "N", "N", "N", "N", "N", "N", "Ta", "Ta", "Ta", "Ta", "Ru", "Ru", "Ru", "Ru", "Ru", "Ru", "Ru", "Ta", "Ta", "Ta", "Ta", "Ru", "Ru", "Ru", "Ru", "Ru", "Ta", "Ta", "Ta", "Ta", "Ru", "Ru", "Ru", "Ru", "Ta", "Ta", "Ta", "Ta", "Ru", "Ru", "Ru", "Ru", "Ta", "Ta", "Ta", "Ta"], "cartesian_positions_angstrom": [[-0.683, 8.964, -13.066], [2.718, 4.878, -13.106], [0.343, 3.541, -13.157], [3.236, 2.247, -13.109], [-2.505, 4.947, -13.088], [-3.213, 8.013, -13.038], [1.108, 0.462, -13.01], [-0.225, 6.369, -13.015], [-0.552, 1.498, -11.219], [-4.666, 8.15, -10.952], [-1.646, 7.088, -10.921], [1.229, 5.512, -11.159], [1.476, 0.878, -9.908], [-3.848, 5.585, -10.794], [-1.11, 4.208, -10.809], [1.873, 2.667, -10.797], [-2.585, 9.965, -10.501], [-0.709, 9.104, -9.842], [0.561, 3.925, -9.8], [-2.839, 4.121, -9.768], [3.56, 2.927, -9.785], [3.232, 3.562, -7.929], [-3.123, 3.68, -7.903], [0.09, 3.686, -7.892], [-1.519, 2.706, -7.352], [-4.743, 8.16, -7.257], [-4.836, 6.352, -7.893], [-1.631, 8.123, -7.246], [-1.63, 6.395, -8.161], [4.762, 2.676, -7.206], [-3.185, 9.016, -8.006], [1.566, 0.894, -7.903], [-0.021, 5.511, -7.32], [1.617, 2.719, -7.253], [-3.18, 5.507, -7.297], [-4.722, 8.167, -5.368], [-3.148, 5.471, -5.403], [-1.591, 8.149, -5.378], [-1.558, 2.721, -5.413], [-0.013, 5.476, -5.412], [0.014, -0.019, -5.346], [1.586, 2.725, -5.365], [-6.286, 9.085, -4.787], [-4.731, 6.348, -4.802], [-3.152, 9.065, -4.785], [-3.136, 3.638, -4.835], [-1.577, 6.347, -4.79], [3.156, 3.639, -4.802], [0.003, 3.646, -4.826], [-6.291, 9.08, -2.846], [-4.718, 6.356, -2.846], [-3.145, 9.08, -2.846], [-3.145, 3.632, -2.846], [-1.573, 6.356, -2.846], [3.145, 3.632, -2.846], [0.0, 3.632, -2.846], [-4.718, 8.172, -2.178], [-3.145, 5.448, -2.178], [-1.573, 8.172, -2.178], [-1.573, 2.724, -2.178], [0.0, 5.448, -2.178], [0.0, 0.0, -2.178], [1.573, 2.724, -2.178], [-4.718, 8.172, -0.286], [-3.145, 5.448, -0.286], [-1.573, 8.172, -0.286], [-1.573, 2.724, -0.286], [0.0, 5.448, -0.286], [0.0, 0.0, -0.286], [1.573, 2.724, -0.286], [-6.291, 9.08, 0.286], [-4.718, 6.356, 0.286], [-3.145, 9.08, 0.286], [-3.145, 3.632, 0.286], [-1.573, 6.356, 0.286], [3.145, 3.632, 0.286], [0.0, 3.632, 0.286], [-6.291, 9.08, 2.252], [-4.718, 6.356, 2.252], [-3.145, 9.08, 2.252], [-3.145, 3.632, 2.252], [-1.573, 6.356, 2.252], [3.145, 3.632, 2.252], [0.0, 3.632, 2.252], [-4.718, 8.172, 2.919], [-3.145, 5.448, 2.919], [-1.573, 8.172, 2.919], [-1.573, 2.724, 2.919], [0.0, 5.448, 2.919], [0.0, 0.0, 2.919], [1.573, 2.724, 2.919], [-4.719, 8.18, 4.813], [-3.141, 5.441, 4.805], [-1.571, 8.167, 4.8], [-1.576, 2.723, 4.821], [-0.004, 5.446, 4.809], [0.001, 0.013, 4.806], [1.57, 2.729, 4.816], [-6.297, 9.09, 5.405], [-4.715, 6.352, 5.351], [-3.135, 9.097, 5.362], [-3.154, 3.626, 5.394], [-1.573, 6.352, 5.389], [3.145, 3.629, 5.407], [-0.002, 3.633, 5.401], [-4.705, 6.337, 7.288], [-3.11, 9.117, 7.304], [-3.183, 3.619, 7.359], [-1.58, 6.343, 7.356], [-0.008, 3.641, 7.367], [3.144, 3.633, 7.376], [1.574, 0.937, 7.376], [-4.676, 8.17, 7.887], [-1.567, 8.184, 7.969], [-3.157, 5.438, 7.996], [-1.591, 2.729, 8.004], [-0.027, 5.435, 8.071], [0.006, 0.01, 8.093], [1.566, 2.751, 8.071], [-4.568, 8.093, 9.72], [-1.521, 8.195, 9.856], [-1.661, 2.793, 9.873], [-3.207, 5.464, 9.9], [-0.091, 5.416, 10.012], [1.565, 2.787, 9.989], [-7.787, 8.217, 10.269], [-5.999, 9.1, 10.347], [-1.666, 6.406, 10.425], [-4.73, 6.388, 10.415], [-3.221, 3.645, 10.445], [-3.113, 8.982, 10.516], [-0.098, 3.558, 10.572], [3.068, 3.78, 10.594], [-1.836, 6.817, 12.458], [-5.45, 8.595, 12.402], [-0.416, 1.894, 12.434], [-3.316, 3.638, 12.49], [-4.581, 5.87, 12.629], [-2.763, 9.86, 12.662], [-0.628, 4.503, 12.708], [2.07, 3.018, 12.792], [-3.893, 7.915, 14.675], [1.135, 1.051, 14.703], [-1.688, 2.523, 14.718], [-6.083, 6.207, 14.707], [3.583, 2.383, 14.643], [-2.549, 5.38, 14.757], [0.687, 3.925, 14.722], [-0.059, 6.499, 14.765], [2.126, 3.104, 16.89], [-2.857, 9.908, 16.883], [-0.721, 4.459, 16.896], [-4.528, 5.927, 16.887], [-0.301, 1.801, 16.837], [-5.207, 8.46, 16.832], [1.483, 6.228, 16.879], [-2.033, 7.023, 16.887], [1.15, 1.1, 19.026], [-3.867, 7.945, 19.013], [-1.719, 2.471, 19.017], [-0.032, 6.463, 19.041], [3.576, 2.388, 19.028], [-6.048, 6.162, 19.038], [0.627, 3.924, 19.014], [-2.544, 5.398, 19.024], [-2.867, 9.881, 21.156], [-4.463, 5.918, 21.203], [2.09, 3.156, 21.148], [-0.744, 4.456, 21.188], [-5.233, 8.423, 21.188], [-1.988, 7.065, 21.148], [-0.292, 1.802, 21.172], [1.465, 6.191, 21.179]]}}, {"contact_face": "(110)", "contact_strains_percent": [0.1, -6.1], "area_angstrom2": 68.5, "formula": "Al32Ga32N72Ru28Ta30", "electron_barrier_eV": 1.2, "hole_barrier_eV": 2.99, "interface_energy_J_per_m2": 0.5, "rough_electron_barrier_at_the_opposite_face_eV": 1.38, "k_mesh": [6, 2, 1], "largest_force_eV_per_angstrom": 0.034, "relaxation_settled": true, "thickest_mixed_layer_angstrom": 1.3, "contact_atoms": 58, "contact_atoms_over_3.6_angstrom_from_the_semiconductors": 30, "structure_from_the_learned_potential": {"lattice_angstrom": [[4.718, 2.724, 0.0], [-6.291, 10.896, 0.0], [0.271, 2.211, 35.018]], "species": ["Ru", "Ru", "Ru", "Ta", "Ru", "Ta", "Ta", "Ru", "Ta", "Ta", "Ru", "Ru", "Ru", "Ru", "N", "N", "Ta", "Ta", "Ta", "Ta", "Ta", "N", "N", "N", "N", "N", "Ga", "N", "Ga", "Ga", "Ga", "Ga", "N", "Ga", "N", "N", "N", "N", "Ga", "N", "N", "Ga", "Al", "Al", "Al", "Al", "Al", "Al", "Al", "Al", "N", "N", "N", "N", "N", "N", "N", "N", "Ga", "Ga", "Ga", "Ga", "Ga", "Ga", "Ga", "Ga", "N", "N", "N", "N", "N", "N", "N", "N", "Al", "Al", "Al", "Al", "Al", "Al", "Al", "Al", "N", "N", "N", "N", "N", "N", "N", "N", "Ga", "Ga", "Ga", "Ga", "Ga", "Ga", "Ga", "Ga", "N", "N", "N", "N", "N", "N", "N", "N", "Al", "Al", "Al", "Al", "Al", "Al", "Al", "Al", "N", "N", "N", "N", "N", "N", "N", "N", "Ga", "Ga", "Ga", "Ga", "Ga", "Ga", "Ga", "Ga", "N", "N", "N", "N", "N", "N", "N", "N", "Al", "Al", "Al", "Al", "Al", "Al", "Al", "Al", "N", "N", "N", "N", "N", "N", "N", "N", "Ta", "Ta", "Ta", "Ta", "Ta", "Ru", "Ru", "Ru", "Ru", "N", "Ru", "Ta", "Ru", "Ta", "Ta", "Ru", "Ta", "Ta", "Ru", "Ru", "Ru", "Ru", "Ru", "Ru", "Ru", "Ta", "Ta", "Ta", "Ta", "Ta", "Ru", "Ru", "Ru", "Ru", "Ru", "Ta", "Ta", "Ta", "Ta", "Ta"], "cartesian_positions_angstrom": [[1.597, 5.09, -13.558], [0.945, 1.341, -13.513], [-1.312, 6.101, -13.488], [1.082, 7.508, -13.444], [0.478, 10.008, -13.439], [-1.864, 8.662, -13.349], [-4.766, 9.844, -13.371], [-2.37, 11.247, -13.404], [-0.489, 3.376, -13.247], [3.01, 3.013, -13.195], [-3.277, 9.232, -11.326], [-2.347, 4.205, -11.413], [-0.425, 7.959, -11.368], [-6.035, 10.446, -11.293], [-0.359, 3.553, -11.154], [2.934, 2.936, -11.204], [0.254, 5.42, -11.009], [-2.856, 6.717, -10.928], [-3.813, 11.867, -10.914], [-1.009, 10.578, -10.842], [-1.072, 1.828, -10.393], [1.859, 5.556, -9.821], [-1.138, 6.43, -9.907], [0.166, 9.259, -9.851], [-2.047, 11.892, -9.786], [0.837, 1.13, -9.841], [1.633, 6.306, -7.99], [-1.573, 2.731, -7.17], [0.003, 9.085, -7.935], [1.474, 0.887, -7.92], [-1.519, 6.394, -7.961], [-1.644, 11.809, -7.877], [-3.1, 5.416, -7.378], [-3.182, 9.096, -8.277], [-1.613, 8.206, -7.364], [0.039, 5.495, -7.249], [-3.223, 10.854, -7.339], [0.003, 10.923, -7.361], [0.022, 3.644, -7.441], [1.611, 2.706, -7.246], [-6.323, 10.871, -7.197], [3.176, 3.632, -7.955], [0.009, 10.903, -5.433], [-3.162, 10.859, -5.416], [1.582, 8.178, -5.424], [-1.598, 8.199, -5.434], [3.127, 5.438, -5.292], [0.005, 5.509, -5.328], [0.002, -0.022, -5.333], [1.619, 2.691, -5.32], [-1.584, 11.773, -4.834], [-4.713, 11.786, -4.805], [0.001, 9.075, -4.872], [-3.156, 9.071, -4.822], [1.578, 6.38, -4.798], [-1.583, 6.377, -4.84], [3.153, 3.628, -4.782], [0.019, 3.646, -4.852], [-1.573, 11.804, -2.846], [-4.718, 11.804, -2.846], [0.0, 9.08, -2.846], [-3.145, 9.08, -2.846], [1.573, 6.356, -2.846], [-1.573, 6.356, -2.846], [3.145, 3.632, -2.846], [0.0, 3.632, -2.846], [0.0, 10.896, -2.178], [-3.145, 10.896, -2.178], [1.573, 8.172, -2.178], [-1.573, 8.172, -2.178], [3.145, 5.448, -2.178], [0.0, 5.448, -2.178], [0.0, 0.0, -2.178], [1.573, 2.724, -2.178], [0.0, 10.896, -0.286], [-3.145, 10.896, -0.286], [1.573, 8.172, -0.286], [-1.573, 8.172, -0.286], [3.145, 5.448, -0.286], [0.0, 5.448, -0.286], [0.0, 0.0, -0.286], [1.573, 2.724, -0.286], [-1.573, 11.804, 0.286], [-4.718, 11.804, 0.286], [0.0, 9.08, 0.286], [-3.145, 9.08, 0.286], [1.573, 6.356, 0.286], [-1.573, 6.356, 0.286], [3.145, 3.632, 0.286], [0.0, 3.632, 0.286], [-1.573, 11.804, 2.252], [-4.718, 11.804, 2.252], [0.0, 9.08, 2.252], [-3.145, 9.08, 2.252], [1.573, 6.356, 2.252], [-1.573, 6.356, 2.252], [3.145, 3.632, 2.252], [0.0, 3.632, 2.252], [0.0, 10.896, 2.919], [-3.145, 10.896, 2.919], [1.573, 8.172, 2.919], [-1.573, 8.172, 2.919], [3.145, 5.448, 2.919], [0.0, 5.448, 2.919], [0.0, 0.0, 2.919], [1.573, 2.724, 2.919], [-0.002, 10.9, 4.812], [-3.148, 10.895, 4.807], [1.575, 8.18, 4.792], [-1.573, 8.179, 4.8], [3.15, 5.443, 4.793], [-0.0, 5.45, 4.798], [0.002, -0.003, 4.81], [1.579, 2.715, 4.802], [-1.582, 11.8, 5.412], [-4.718, 11.797, 5.42], [0.002, 9.08, 5.398], [-3.144, 9.081, 5.413], [1.579, 6.363, 5.363], [-1.576, 6.366, 5.389], [3.146, 3.629, 5.398], [0.005, 3.627, 5.374], [1.592, 6.377, 7.286], [0.017, 3.616, 7.305], [3.138, 3.627, 7.345], [0.006, 9.079, 7.341], [-1.579, 6.383, 7.33], [-1.604, 11.796, 7.364], [-3.139, 9.086, 7.365], [-4.722, 11.791, 7.383], [0.015, 5.46, 7.928], [-1.576, 2.74, 7.995], [-0.012, 10.897, 8.019], [1.573, 2.722, 8.046], [-3.132, 5.446, 8.031], [4.698, 2.714, 8.059], [-1.556, 8.188, 8.069], [-3.16, 10.876, 8.111], [0.036, 5.419, 9.744], [-1.562, 2.789, 9.848], [-0.022, 10.903, 9.864], [4.666, 2.728, 9.929], [-3.089, 5.382, 9.905], [1.547, 2.769, 9.939], [-1.478, 8.181, 9.957], [-3.193, 10.84, 10.017], [-0.012, 3.685, 10.438], [-1.511, 6.341, 10.474], [1.516, 0.926, 10.506], [3.134, 3.702, 10.506], [-1.597, 11.789, 10.546], [0.113, 9.113, 10.548], [-3.158, 8.951, 10.552], [1.529, 6.323, 10.559], [-3.152, 7.17, 12.163], [-0.327, 5.977, 12.364], [2.88, 4.487, 12.43], [-1.491, 11.167, 12.529], [1.406, 1.016, 12.57], [0.391, 3.522, 12.662], [-3.584, 9.644, 12.721], [-0.683, 8.608, 12.737], [2.078, 7.185, 12.73], [4.321, 3.213, 13.36], [-1.7, 6.492, 14.681], [2.544, 3.125, 14.715], [-4.434, 7.658, 14.787], [-0.907, 12.716, 14.702], [-1.127, 3.851, 14.704], [1.124, 5.359, 14.831], [0.671, 7.832, 14.751], [-2.249, 9.129, 14.775], [-3.32, 11.476, 14.888], [0.248, 1.716, 14.999], [1.041, 3.52, 17.131], [4.054, 2.513, 17.101], [-0.926, 8.374, 17.03], [-2.826, 4.568, 17.058], [-3.922, 9.542, 17.102], [3.236, 5.074, 17.051], [1.699, 1.142, 17.092], [-3.247, 7.052, 17.031], [-0.33, 5.629, 17.045], [-1.541, 10.929, 17.0], [0.396, 1.675, 19.362], [-3.03, 11.502, 19.354], [-1.844, 6.423, 19.289], [1.222, 5.434, 19.291], [-0.096, 10.288, 19.293], [2.652, 3.351, 19.36], [-5.44, 10.1, 19.343], [0.488, 7.754, 19.317], [-0.988, 3.866, 19.359], [-2.449, 8.968, 19.304]]}, "structure_relaxed_in_r2scan": {"lattice_angstrom": [[4.718, 2.724, 0.0], [-6.291, 10.896, 0.0], [0.219, 2.162, 34.941]], "species": ["Ru", "Ru", "Ru", "Ta", "Ru", "Ta", "Ta", "Ru", "Ta", "Ta", "Ru", "Ru", "Ru", "Ru", "N", "N", "Ta", "Ta", "Ta", "Ta", "Ta", "N", "N", "N", "N", "N", "Ga", "N", "Ga", "Ga", "Ga", "Ga", "N", "Ga", "N", "N", "N", "N", "Ga", "N", "N", "Ga", "Al", "Al", "Al", "Al", "Al", "Al", "Al", "Al", "N", "N", "N", "N", "N", "N", "N", "N", "Ga", "Ga", "Ga", "Ga", "Ga", "Ga", "Ga", "Ga", "N", "N", "N", "N", "N", "N", "N", "N", "Al", "Al", "Al", "Al", "Al", "Al", "Al", "Al", "N", "N", "N", "N", "N", "N", "N", "N", "Ga", "Ga", "Ga", "Ga", "Ga", "Ga", "Ga", "Ga", "N", "N", "N", "N", "N", "N", "N", "N", "Al", "Al", "Al", "Al", "Al", "Al", "Al", "Al", "N", "N", "N", "N", "N", "N", "N", "N", "Ga", "Ga", "Ga", "Ga", "Ga", "Ga", "Ga", "Ga", "N", "N", "N", "N", "N", "N", "N", "N", "Al", "Al", "Al", "Al", "Al", "Al", "Al", "Al", "N", "N", "N", "N", "N", "N", "N", "N", "Ta", "Ta", "Ta", "Ta", "Ta", "Ru", "Ru", "Ru", "Ru", "N", "Ru", "Ta", "Ru", "Ta", "Ta", "Ru", "Ta", "Ta", "Ru", "Ru", "Ru", "Ru", "Ru", "Ru", "Ru", "Ta", "Ta", "Ta", "Ta", "Ta", "Ru", "Ru", "Ru", "Ru", "Ru", "Ta", "Ta", "Ta", "Ta", "Ta"], "cartesian_positions_angstrom": [[1.642, 5.116, -13.491], [0.949, 1.354, -13.474], [-1.271, 6.133, -13.438], [1.138, 7.522, -13.403], [0.49, 10.014, -13.388], [-1.836, 8.673, -13.341], [-4.756, 9.854, -13.362], [-2.343, 11.246, -13.358], [-0.419, 3.441, -13.225], [3.079, 2.992, -13.239], [-3.284, 9.248, -11.285], [-2.27, 4.298, -11.333], [-0.407, 7.95, -11.36], [-6.02, 10.454, -11.277], [-0.305, 3.576, -11.126], [2.946, 2.967, -11.223], [0.36, 5.423, -11.032], [-2.889, 6.757, -10.931], [-3.817, 11.92, -10.923], [-1.027, 10.584, -10.854], [-1.049, 1.835, -10.429], [1.927, 5.597, -9.792], [-1.172, 6.344, -9.952], [0.143, 9.269, -9.855], [-2.034, 11.891, -9.79], [0.848, 1.137, -9.829], [1.648, 6.295, -7.976], [-1.562, 2.738, -7.145], [-0.0, 9.092, -7.944], [1.472, 0.885, -7.936], [-1.514, 6.382, -7.999], [-1.652, 11.815, -7.891], [-3.101, 5.42, -7.374], [-3.187, 9.096, -8.279], [-1.602, 8.187, -7.356], [0.038, 5.478, -7.26], [-3.227, 10.86, -7.321], [-0.013, 10.922, -7.339], [0.024, 3.625, -7.542], [1.612, 2.71, -7.246], [-6.324, 10.874, -7.194], [3.184, 3.648, -7.992], [0.002, 10.906, -5.437], [-3.166, 10.862, -5.423], [1.581, 8.176, -5.436], [-1.594, 8.192, -5.445], [3.137, 5.444, -5.295], [0.002, 5.492, -5.348], [-0.003, -0.017, -5.348], [1.612, 2.7, -5.342], [-1.587, 11.78, -4.812], [-4.716, 11.793, -4.792], [0.003, 9.076, -4.851], [-3.153, 9.068, -4.811], [1.572, 6.376, -4.789], [-1.581, 6.371, -4.826], [3.15, 3.631, -4.769], [0.022, 3.647, -4.812], [-1.573, 11.804, -2.846], [-4.718, 11.804, -2.846], [0.0, 9.08, -2.846], [-3.145, 9.08, -2.846], [1.573, 6.356, -2.846], [-1.573, 6.356, -2.846], [3.145, 3.632, -2.846], [0.0, 3.632, -2.846], [0.0, 10.896, -2.178], [-3.145, 10.896, -2.178], [1.573, 8.172, -2.178], [-1.573, 8.172, -2.178], [3.145, 5.448, -2.178], [0.0, 5.448, -2.178], [0.0, 0.0, -2.178], [1.573, 2.724, -2.178], [0.0, 10.896, -0.286], [-3.145, 10.896, -0.286], [1.573, 8.172, -0.286], [-1.573, 8.172, -0.286], [3.145, 5.448, -0.286], [0.0, 5.448, -0.286], [0.0, 0.0, -0.286], [1.573, 2.724, -0.286], [-1.573, 11.804, 0.286], [-4.718, 11.804, 0.286], [0.0, 9.08, 0.286], [-3.145, 9.08, 0.286], [1.573, 6.356, 0.286], [-1.573, 6.356, 0.286], [3.145, 3.632, 0.286], [0.0, 3.632, 0.286], [-1.573, 11.804, 2.252], [-4.718, 11.804, 2.252], [0.0, 9.08, 2.252], [-3.145, 9.08, 2.252], [1.573, 6.356, 2.252], [-1.573, 6.356, 2.252], [3.145, 3.632, 2.252], [0.0, 3.632, 2.252], [0.0, 10.896, 2.919], [-3.145, 10.896, 2.919], [1.573, 8.172, 2.919], [-1.573, 8.172, 2.919], [3.145, 5.448, 2.919], [0.0, 5.448, 2.919], [0.0, 0.0, 2.919], [1.573, 2.724, 2.919], [-0.003, 10.902, 4.823], [-3.15, 10.896, 4.82], [1.573, 8.183, 4.799], [-1.575, 8.182, 4.809], [3.151, 5.441, 4.801], [-0.0, 5.45, 4.807], [0.001, -0.003, 4.822], [1.579, 2.713, 4.812], [-1.582, 11.802, 5.407], [-4.719, 11.798, 5.416], [0.001, 9.082, 5.389], [-3.145, 9.083, 5.408], [1.582, 6.365, 5.347], [-1.577, 6.368, 5.374], [3.146, 3.629, 5.392], [0.007, 3.626, 5.363], [1.597, 6.378, 7.281], [0.022, 3.609, 7.31], [3.139, 3.624, 7.357], [0.005, 9.083, 7.348], [-1.58, 6.388, 7.328], [-1.604, 11.796, 7.378], [-3.141, 9.091, 7.383], [-4.722, 11.792, 7.402], [0.017, 5.457, 7.876], [-1.574, 2.74, 7.967], [-0.011, 10.897, 8.005], [1.576, 2.723, 8.036], [-3.13, 5.448, 7.999], [4.698, 2.713, 8.05], [-1.555, 8.187, 8.045], [-3.159, 10.883, 8.099], [0.038, 5.431, 9.706], [-1.563, 2.795, 9.846], [-0.015, 10.908, 9.878], [4.655, 2.72, 9.949], [-3.092, 5.376, 9.894], [1.543, 2.776, 9.965], [-1.48, 8.184, 9.958], [-3.198, 10.838, 10.041], [-0.016, 3.709, 10.398], [-1.502, 6.334, 10.432], [1.509, 0.928, 10.497], [3.128, 3.718, 10.492], [-1.594, 11.775, 10.552], [0.12, 9.113, 10.526], [-3.147, 8.962, 10.511], [1.521, 6.32, 10.502], [-3.158, 7.094, 12.166], [-0.278, 5.914, 12.332], [2.921, 4.487, 12.451], [-1.474, 11.071, 12.535], [1.312, 0.999, 12.564], [0.374, 3.436, 12.656], [-3.641, 9.56, 12.686], [-0.727, 8.524, 12.724], [2.139, 7.172, 12.73], [4.227, 3.184, 13.424], [-1.686, 6.453, 14.693], [2.469, 3.03, 14.689], [-4.472, 7.608, 14.753], [-0.996, 12.681, 14.644], [-1.056, 3.895, 14.794], [1.2, 5.317, 14.764], [0.674, 7.793, 14.714], [-2.289, 9.05, 14.757], [-3.378, 11.397, 14.809], [0.159, 1.691, 15.011], [0.97, 3.496, 17.098], [4.039, 2.448, 17.073], [-0.926, 8.361, 17.002], [-2.775, 4.553, 17.019], [-3.934, 9.502, 17.051], [3.21, 4.974, 17.07], [1.679, 1.103, 17.047], [-3.251, 7.008, 17.001], [-0.274, 5.708, 17.037], [-1.563, 10.893, 16.957], [0.342, 1.626, 19.328], [-3.045, 11.444, 19.326], [-1.821, 6.423, 19.266], [1.281, 5.415, 19.295], [-0.101, 10.281, 19.26], [2.614, 3.25, 19.318], [-5.451, 10.07, 19.285], [0.502, 7.754, 19.278], [-0.987, 3.904, 19.276], [-2.452, 8.923, 19.266]]}}, {"contact_face": "(110)", "contact_strains_percent": [6.4, -3.4], "area_angstrom2": 60.0, "formula": "Al28Ga29N60Ru28Ta27", "electron_barrier_eV": 2.06, "hole_barrier_eV": 2.12, "interface_energy_J_per_m2": 1.19, "rough_electron_barrier_at_the_opposite_face_eV": 1.82, "k_mesh": [4, 4, 1], "largest_force_eV_per_angstrom": 0.123, "relaxation_settled": true, "thickest_mixed_layer_angstrom": 2.7, "contact_atoms": 55, "contact_atoms_over_3.6_angstrom_from_the_semiconductors": 25, "structure_from_the_learned_potential": {"lattice_angstrom": [[6.291, 5.448, 0.0], [-7.864, 2.724, 0.0], [3.911, 1.256, 35.882]], "species": ["Ru", "Ta", "Ru", "Ru", "Ta", "Ru", "Ta", "Ta", "Ru", "Ru", "Ru", "Ta", "Ta", "N", "N", "Ru", "Ta", "Ta", "N", "N", "Ga", "Ga", "Ga", "Ga", "N", "N", "Ga", "N", "N", "N", "N", "Ga", "Ga", "Al", "Al", "Al", "Al", "Al", "Al", "Al", "N", "N", "N", "N", "N", "N", "N", "Ga", "Ga", "Ga", "Ga", "Ga", "Ga", "Ga", "N", "N", "N", "N", "N", "N", "N", "Al", "Al", "Al", "Al", "Al", "Al", "Al", "N", "N", "N", "N", "N", "N", "N", "Ga", "Ga", "Ga", "Ga", "Ga", "Ga", "Ga", "N", "N", "N", "N", "N", "N", "N", "Al", "Al", "Al", "Al", "Al", "Al", "Al", "N", "N", "N", "N", "N", "N", "N", "Ga", "Ga", "Ga", "Ga", "Ga", "Ga", "Ga", "N", "N", "N", "N", "N", "N", "N", "Al", "Al", "Al", "Al", "Al", "Al", "Al", "N", "N", "N", "N", "N", "N", "N", "Ta", "Ta", "Ta", "Ru", "Ga", "Ru", "Ru", "Ru", "Ta", "Ta", "Ta", "Ru", "Ru", "Ta", "Ru", "Ru", "N", "Ta", "Ta", "Ta", "Ta", "Ru", "Ru", "Ru", "Ru", "Ta", "Ta", "Ta", "Ta", "Ru", "Ru", "Ru", "Ru", "Ta", "Ta", "Ta", "Ta", "Ru", "Ru", "Ru", "Ru"], "cartesian_positions_angstrom": [[-3.328, 3.596, -12.712], [-0.752, 3.811, -12.818], [1.862, 3.971, -12.611], [-1.262, 1.173, -12.609], [-3.909, 1.063, -12.772], [-0.278, 6.416, -12.575], [1.627, 1.088, -12.406], [4.689, 3.807, -12.509], [0.237, 2.726, -10.594], [-4.851, 2.271, -10.595], [-1.828, 4.972, -10.604], [3.134, 2.455, -10.46], [0.711, 5.237, -10.413], [4.717, 3.854, -10.427], [1.558, 1.093, -10.004], [3.332, 5.385, -10.461], [-7.851, 2.478, -10.514], [-2.221, 2.36, -10.447], [-3.459, 3.771, -9.651], [-1.584, 8.132, -7.437], [-0.005, 3.556, -8.076], [-1.523, 6.239, -8.067], [-1.631, 0.882, -8.033], [1.644, 6.411, -8.004], [-1.592, 2.714, -7.293], [0.065, 5.404, -7.352], [-6.281, 3.651, -7.912], [1.562, 2.713, -7.249], [-4.757, 2.726, -7.226], [-3.144, 5.533, -7.261], [3.145, 5.475, -7.202], [-3.19, 3.692, -7.737], [3.092, 3.711, -7.93], [-4.736, 2.716, -5.338], [-3.139, 5.478, -5.362], [-1.561, 2.715, -5.38], [0.022, 5.434, -5.418], [-0.006, -0.017, -5.43], [1.567, 2.725, -5.36], [3.147, 5.456, -5.334], [-6.314, 3.625, -4.826], [3.141, 3.632, -4.798], [-3.145, 3.636, -4.83], [-1.549, 6.358, -4.839], [-1.554, 0.901, -4.822], [-0.004, 3.634, -4.817], [1.568, 6.352, -4.8], [-6.291, 3.632, -2.846], [3.145, 3.632, -2.846], [-3.145, 3.632, -2.846], [-1.573, 6.356, -2.846], [-1.573, 0.908, -2.846], [0.0, 3.632, -2.846], [1.573, 6.356, -2.846], [-4.718, 2.724, -2.178], [-3.145, 5.448, -2.178], [-1.573, 2.724, -2.178], [0.0, 5.448, -2.178], [0.0, 0.0, -2.178], [1.573, 2.724, -2.178], [3.145, 5.448, -2.178], [-4.718, 2.724, -0.286], [-3.145, 5.448, -0.286], [-1.573, 2.724, -0.286], [0.0, 5.448, -0.286], [0.0, 0.0, -0.286], [1.573, 2.724, -0.286], [3.145, 5.448, -0.286], [-6.291, 3.632, 0.286], [3.145, 3.632, 0.286], [-3.145, 3.632, 0.286], [-1.573, 6.356, 0.286], [-1.573, 0.908, 0.286], [0.0, 3.632, 0.286], [1.573, 6.356, 0.286], [-6.291, 3.632, 2.252], [3.145, 3.632, 2.252], [-3.145, 3.632, 2.252], [-1.573, 6.356, 2.252], [-1.573, 0.908, 2.252], [0.0, 3.632, 2.252], [1.573, 6.356, 2.252], [-4.718, 2.724, 2.919], [-3.145, 5.448, 2.919], [-1.573, 2.724, 2.919], [0.0, 5.448, 2.919], [0.0, 0.0, 2.919], [1.573, 2.724, 2.919], [3.145, 5.448, 2.919], [-4.717, 2.726, 4.809], [-3.144, 5.449, 4.809], [-1.572, 2.725, 4.81], [0.002, 5.446, 4.808], [0.0, 0.002, 4.81], [1.575, 2.726, 4.806], [3.148, 5.447, 4.808], [-6.291, 3.636, 5.388], [3.146, 3.63, 5.394], [-3.146, 3.634, 5.393], [-1.571, 6.355, 5.388], [-1.574, 0.909, 5.392], [0.002, 3.629, 5.392], [1.574, 6.355, 5.382], [1.578, 6.351, 7.332], [-1.565, 6.353, 7.342], [-6.291, 3.648, 7.342], [0.006, 3.623, 7.349], [3.145, 3.633, 7.353], [-3.15, 3.639, 7.351], [-1.582, 0.911, 7.351], [0.009, 5.441, 8.007], [-4.728, 2.719, 8.001], [0.001, 0.001, 8.0], [3.141, 5.444, 8.022], [-3.138, 5.457, 8.03], [-1.58, 2.732, 8.022], [1.578, 2.732, 8.054], [0.058, 5.399, 9.884], [-4.783, 2.682, 9.875], [-7.832, 2.75, 9.871], [-3.15, 5.487, 9.917], [-1.575, 2.755, 9.91], [3.121, 5.425, 9.919], [1.584, 2.715, 9.967], [-1.575, 0.91, 10.404], [-3.216, 3.654, 10.434], [-1.501, 6.345, 10.448], [1.576, 6.336, 10.479], [-6.295, 3.638, 10.472], [-0.022, 3.629, 10.506], [3.18, 3.639, 10.536], [-1.542, 0.935, 12.419], [-3.467, 3.489, 12.419], [-1.171, 6.583, 12.428], [-6.737, 3.563, 12.617], [1.524, 3.874, 12.665], [2.041, 6.53, 12.652], [-0.922, 3.403, 12.709], [4.059, 3.929, 12.715], [-5.465, 2.366, 14.523], [0.105, 2.303, 14.83], [-2.392, 5.033, 14.565], [-4.954, 4.888, 14.713], [0.158, 5.322, 14.705], [3.085, 5.062, 14.863], [-2.572, 2.189, 14.816], [-2.032, 7.806, 14.788], [1.529, 3.748, 15.063], [-1.561, 0.969, 17.062], [1.566, 3.704, 17.141], [-3.884, 3.671, 16.767], [-0.837, 6.455, 16.794], [-6.557, 3.554, 16.879], [-3.45, 6.294, 16.893], [-1.286, 3.843, 16.893], [1.819, 6.586, 16.879], [3.152, 5.09, 18.997], [-0.017, 2.316, 18.991], [-5.504, 2.343, 19.061], [-2.365, 5.056, 19.064], [-1.83, 7.611, 19.039], [-4.958, 4.883, 19.029], [-2.896, 2.508, 19.03], [0.236, 5.24, 19.027], [1.565, 3.698, 20.869], [-1.573, 0.988, 20.889], [-0.805, 6.395, 21.353], [-3.912, 3.712, 21.362], [-3.45, 6.31, 21.175], [-6.592, 3.585, 21.142], [1.867, 6.56, 21.142], [-1.283, 3.793, 21.157]]}, "structure_relaxed_in_r2scan": {"lattice_angstrom": [[6.291, 5.448, 0.0], [-7.864, 2.724, 0.0], [3.876, 1.193, 35.936]], "species": ["Ru", "Ta", "Ru", "Ru", "Ta", "Ru", "Ta", "Ta", "Ru", "Ru", "Ru", "Ta", "Ta", "N", "N", "Ru", "Ta", "Ta", "N", "N", "Ga", "Ga", "Ga", "Ga", "N", "N", "Ga", "N", "N", "N", "N", "Ga", "Ga", "Al", "Al", "Al", "Al", "Al", "Al", "Al", "N", "N", "N", "N", "N", "N", "N", "Ga", "Ga", "Ga", "Ga", "Ga", "Ga", "Ga", "N", "N", "N", "N", "N", "N", "N", "Al", "Al", "Al", "Al", "Al", "Al", "Al", "N", "N", "N", "N", "N", "N", "N", "Ga", "Ga", "Ga", "Ga", "Ga", "Ga", "Ga", "N", "N", "N", "N", "N", "N", "N", "Al", "Al", "Al", "Al", "Al", "Al", "Al", "N", "N", "N", "N", "N", "N", "N", "Ga", "Ga", "Ga", "Ga", "Ga", "Ga", "Ga", "N", "N", "N", "N", "N", "N", "N", "Al", "Al", "Al", "Al", "Al", "Al", "Al", "N", "N", "N", "N", "N", "N", "N", "Ta", "Ta", "Ta", "Ru", "Ga", "Ru", "Ru", "Ru", "Ta", "Ta", "Ta", "Ru", "Ru", "Ta", "Ru", "Ru", "N", "Ta", "Ta", "Ta", "Ta", "Ru", "Ru", "Ru", "Ru", "Ta", "Ta", "Ta", "Ta", "Ru", "Ru", "Ru", "Ru", "Ta", "Ta", "Ta", "Ta", "Ru", "Ru", "Ru", "Ru"], "cartesian_positions_angstrom": [[-3.421, 3.786, -12.703], [-0.779, 3.857, -12.86], [1.892, 3.964, -12.614], [-1.166, 1.125, -12.64], [-3.878, 1.105, -12.787], [-0.275, 6.49, -12.556], [1.654, 1.136, -12.389], [4.678, 3.821, -12.53], [0.227, 2.772, -10.585], [-4.818, 2.26, -10.582], [-1.795, 5.012, -10.592], [3.202, 2.438, -10.444], [0.735, 5.26, -10.434], [4.732, 3.881, -10.515], [1.588, 1.114, -10.025], [3.355, 5.418, -10.454], [-7.816, 2.496, -10.521], [-2.183, 2.368, -10.514], [-3.392, 3.758, -9.636], [-1.581, 8.13, -7.447], [0.005, 3.561, -8.089], [-1.518, 6.217, -8.078], [-1.638, 0.891, -8.055], [1.603, 6.424, -8.013], [-1.577, 2.709, -7.279], [0.056, 5.396, -7.312], [-6.276, 3.663, -7.915], [1.564, 2.717, -7.242], [-4.759, 2.735, -7.214], [-3.152, 5.534, -7.253], [3.126, 5.498, -7.208], [-3.179, 3.682, -7.723], [3.084, 3.729, -7.942], [-4.738, 2.719, -5.338], [-3.147, 5.481, -5.367], [-1.556, 2.712, -5.382], [0.017, 5.432, -5.409], [-0.009, -0.022, -5.447], [1.569, 2.725, -5.366], [3.142, 5.463, -5.347], [-6.319, 3.624, -4.818], [3.138, 3.641, -4.792], [-3.141, 3.638, -4.821], [-1.556, 6.356, -4.829], [-1.554, 0.898, -4.816], [0.001, 3.631, -4.802], [1.566, 6.356, -4.79], [-6.291, 3.632, -2.846], [3.145, 3.632, -2.846], [-3.145, 3.632, -2.846], [-1.573, 6.356, -2.846], [-1.573, 0.908, -2.846], [0.0, 3.632, -2.846], [1.573, 6.356, -2.846], [-4.718, 2.724, -2.178], [-3.145, 5.448, -2.178], [-1.573, 2.724, -2.178], [0.0, 5.448, -2.178], [0.0, 0.0, -2.178], [1.573, 2.724, -2.178], [3.145, 5.448, -2.178], [-4.718, 2.724, -0.286], [-3.145, 5.448, -0.286], [-1.573, 2.724, -0.286], [0.0, 5.448, -0.286], [0.0, 0.0, -0.286], [1.573, 2.724, -0.286], [3.145, 5.448, -0.286], [-6.291, 3.632, 0.286], [3.145, 3.632, 0.286], [-3.145, 3.632, 0.286], [-1.573, 6.356, 0.286], [-1.573, 0.908, 0.286], [0.0, 3.632, 0.286], [1.573, 6.356, 0.286], [-6.291, 3.632, 2.252], [3.145, 3.632, 2.252], [-3.145, 3.632, 2.252], [-1.573, 6.356, 2.252], [-1.573, 0.908, 2.252], [0.0, 3.632, 2.252], [1.573, 6.356, 2.252], [-4.718, 2.724, 2.919], [-3.145, 5.448, 2.919], [-1.573, 2.724, 2.919], [0.0, 5.448, 2.919], [0.0, 0.0, 2.919], [1.573, 2.724, 2.919], [3.145, 5.448, 2.919], [-4.719, 2.726, 4.814], [-3.145, 5.448, 4.815], [-1.574, 2.724, 4.815], [0.0, 5.445, 4.813], [-0.002, 0.002, 4.814], [1.573, 2.726, 4.812], [3.145, 5.446, 4.813], [-6.293, 3.636, 5.386], [3.145, 3.63, 5.391], [-3.146, 3.632, 5.389], [-1.57, 6.356, 5.386], [-1.576, 0.908, 5.388], [0.001, 3.629, 5.391], [1.573, 6.356, 5.38], [1.577, 6.35, 7.338], [-1.565, 6.354, 7.347], [-6.296, 3.65, 7.347], [0.003, 3.624, 7.356], [3.144, 3.631, 7.358], [-3.151, 3.632, 7.353], [-1.582, 0.908, 7.352], [0.009, 5.443, 8.003], [-4.734, 2.72, 7.99], [-0.001, 0.003, 7.997], [3.142, 5.445, 8.014], [-3.137, 5.449, 8.009], [-1.579, 2.725, 8.014], [1.576, 2.733, 8.048], [0.062, 5.402, 9.895], [-4.797, 2.676, 9.875], [-7.832, 2.763, 9.88], [-3.154, 5.479, 9.9], [-1.57, 2.752, 9.91], [3.121, 5.424, 9.92], [1.583, 2.726, 9.973], [-1.577, 0.911, 10.429], [-3.217, 3.636, 10.411], [-1.511, 6.356, 10.426], [1.581, 6.341, 10.474], [-6.296, 3.644, 10.481], [-0.032, 3.635, 10.505], [3.193, 3.639, 10.506], [-1.583, 0.943, 12.44], [-3.445, 3.506, 12.386], [-1.306, 6.568, 12.407], [-6.791, 3.55, 12.626], [1.512, 3.81, 12.748], [2.053, 6.512, 12.635], [-0.962, 3.474, 12.721], [4.034, 3.824, 12.693], [-5.517, 2.33, 14.465], [0.05, 2.275, 14.89], [-2.387, 5.031, 14.646], [-4.933, 4.833, 14.721], [0.152, 5.284, 14.715], [3.062, 5.088, 14.902], [-2.65, 2.253, 14.806], [-2.109, 7.813, 14.794], [1.544, 3.699, 15.125], [-1.605, 0.956, 17.135], [1.554, 3.69, 17.183], [-3.933, 3.618, 16.826], [-0.843, 6.471, 16.825], [-6.596, 3.547, 16.885], [-3.462, 6.256, 16.908], [-1.309, 3.836, 16.904], [1.814, 6.549, 16.89], [3.134, 5.066, 19.035], [-0.053, 2.302, 19.006], [-5.536, 2.327, 19.094], [-2.389, 5.039, 19.071], [-1.856, 7.598, 19.048], [-4.988, 4.868, 19.048], [-2.92, 2.485, 19.048], [0.215, 5.224, 19.052], [1.529, 3.66, 20.861], [-1.587, 0.961, 20.914], [-0.849, 6.387, 21.323], [-3.92, 3.683, 21.351], [-3.489, 6.3, 21.19], [-6.63, 3.581, 21.158], [1.857, 6.534, 21.171], [-1.286, 3.762, 21.194]]}}], "notes_on_the_results": {"notes": ["in cell 1 one or more of the contact's atoms have at least four N neighbours, as in their nitride, which the mixed layer's thickness can miss; the barrier is that of this reacted interface", "in cells 1 and 2 the two interfaces together hold much more N than the semiconductor's formula gives, as the search could add and remove atoms; a real contact with less N to draw on could have another barrier", "in 1 of its 3 cells the two crystals have mixed, so the interface isn't abrupt: the barrier there is that of the mixed layer found, and not of the contact's own crystal and face, and the interface energy includes the heat of that reaction, as far as this thin cell and short search let it go", "the search could add or remove atoms at the chemical potentials given, as if from a reservoir, and the interface energy includes what that gained; had the two crystals been their only source, with pure elements left over or the alloy's proportions shifted, the same cells would give 1.31 J/m², or less if those elements reacted in turn", "the learned potential has this contact's own cell up to 4% from r²SCAN's, so its choice of cells, and the strain energy that the interface energy rests on, are less sure"]}, "run_times": ["structure search with the learned potential PET-MAD, 3 runs (172 to 194 atoms): 567 to 895 s each on 16 vCPUs (AMD EPYC, Intel Xeon).", "r²SCAN relaxation in our DFT code, 3 runs (172 to 194 atoms): 604 to 1,077 s each on 16 vCPUs (AMD EPYC).", "r²SCAN single point in our DFT code (173 atoms): 809 s on 16 vCPUs (AMD EPYC).", "r²SCAN single point in our DFT code, 2 runs (172 to 194 atoms): 175 to 182 s each on 16 vCPUs (AMD EPYC)."]}